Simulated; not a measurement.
{"formula": "TlPu2F8", "space_group": "C2/m", "property": "Bader charges", "method": {"name": "r²SCAN+U (U = 1 eV on Pu), with Bader's analysis of the density", "program": "our DFT code", "known_error": "In our tests on over 100 crystals, our DFT code's and VASP's mean charges of an element differed by 0.01 e in the median, and by about 0.3 e at most, in perchlorates, where our DFT code's match a calculation with all the electrons."}, "notes": ["A Bader charge is not an oxidation state: in a salt it's usually smaller, and in an alloy it also counts how the atoms share the space.", "Our own script averages the atoms' charges, and gives any maximum of the density on a bond between two like atoms of a non-metal or metalloid to those atoms.", "Electrons between the atoms, as in an electride, count as an atom's unless the density has a maximum there.", "The values leave out spin–orbit coupling.", "The remaining notes are on the crystal's structure and ground state.", "r²SCAN+U can choose the wrong magnetic order, or give one to a crystal that really has none."], "caution": "The crystal's structure or ground state is in some doubt; see the notes after the results.", "structure": {"cell": {"a": 7.136, "b": 11.044, "c": 4.442, "beta": 98.34}, "sites": [["Tl", "2a", 0, 0, 0], ["Pu", "4h", 0, 0.3244, 0.5], ["F", "4g", 0, 0.2658, 0], ["F", "4i", 0.3959, 0, 0.2424], ["F", "8j", 0.1908, 0.1486, 0.5751]], "relaxed_in": "r²SCAN+U (U = 1 eV on Pu)", "starting_structure": "a calculated one from the Alexandria database"}, "values": {"mean_charges_e": {"Tl": 0.92, "Pu": 2.62, "F": -0.77}, "mean_basin_volumes_Å3": {"Tl": 27.6, "Pu": 16.1, "F": 14.2}}, "ground_state": {"method": "r²SCAN+U", "program": "our DFT code", "energy_above_hull_meV_per_atom": 7, "magnetic_order": "ferromagnetic", "kind_of_order_is_decided_in_this_method": false}, "notes_on_the_results": {"notes": ["The remaining notes are on the crystal's structure and ground state.", "The ground state's moments on plutonium are the spins alone, without the orbital moments that spin–orbit coupling brings. The real moments on plutonium, and their order, may be quite different, or they may vanish.", "The magnetic order is undecided, since the lowest states are too close to rank with confidence.", "An order of the f orbitals strains the crystal by up to 0.6% and shifts atoms by up to 0.03 Å, which is averaged out in the structure that is given.", "The ground state's Fermi level lies about 0.1 eV above a gap of about 1.4 eV, with 1 electron between them for every 11 atoms, and about 0.1 eV below a gap of about 0.6 eV, with 1 hole between them for every 11 atoms.", "The crystal comes out as a metal with its U, which suits insulators: a U favours moments, and an order of charges or orbitals that would open a gap can be missed."]}, "run_times": {"this_property": ["Our DFT code, r²SCAN+U single point with Bader charges (11 atoms, 560 k-points, spin-polarised): 2.4 min on 16 vCPUs (Intel Xeon)."]}}